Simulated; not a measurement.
{"formula": "Au4In2Ga", "space_group": "Cmcm", "property": "Mössbauer parameters", "of": {"nucleus": "197Au"}, "method": {"name": "r²SCAN", "program": "dft", "known_error": "Those of linear gold(I) were 11 to 38% too small, and those of square-planar gold(III) up to 1.9 mm/s off, most of all where the measured one is near zero."}, "notes": ["Spin–orbit coupling is left out, which can move the gradients at and beside Au and In. In our tests it moved some heavy elements' by next to nothing, and Bi's in Bi₂Se₃ by over half.", "The line was fitted to shifts from −1.47 to +2.45 mm/s, so one outside that range may be further off."], "values": {"sites": {"Au1": {"isomer_shift_mm_per_s": null, "quadrupole_splitting_mm_per_s": -1.9, "Vzz_1e21_V_per_m2": -17.6, "asymmetry": 0.34, "Vzz_axis": "towards a neighbouring Au"}, "Au2": {"isomer_shift_mm_per_s": null, "quadrupole_splitting_mm_per_s": -1.38, "Vzz_1e21_V_per_m2": -13.0, "asymmetry": 0.11}}}, "structure": {"cell": {"a": 16.993, "b": 6.748, "c": 5.42}, "sites": [["Au", "8e", 0.0836, 0, 0], ["Au", "8g", 0.1482, 0.3595, 0.25], ["In", "8g", 0.1934, 0.751, 0.25], ["Ga", "4c", 0, 0.2844, 0.25]], "relaxed_in": "r²SCAN", "starting_structure": "a calculated one from the Alexandria database"}, "ground_state": {"method": "r²SCAN", "program": "dft", "energy_above_hull_meV_per_atom": 100, "magnetic_order": "none"}, "notes_on_the_results": {"notes": ["The parameters are for atoms at rest. Velocities are for the γ ray of 77.3 keV. The splitting has the sign of eQVzz, for the ground level's tabulated quadrupole moment Q of +547 mb (Stone, IAEA, INDC(NDS)-0833, 2021). A site's number counts its element's sites in the structure's order.", "At Au1 the isomer shift comes out as +2.30 mm/s.", "At Au2 the isomer shift comes out as +2.88 mm/s.", "By Löwdin's projections in the DFT code, Au1's d orbitals hold 9.67 electrons, and dxy + dx²−y² − (dxz + dyz)/2 − dz² is +0.04, with z along the axis of Vzz; Au2's d orbitals hold 9.65 electrons, and dxy + dx²−y² − (dxz + dyz)/2 − dz² is +0.05, with z along the axis of Vzz. These counts move charge from anions to cations, so they compare only between sites with like neighbours, and to about 0.03 electron. A positive imbalance makes Vzz more positive, but uneven p orbitals, which aren't counted, often outweigh it.", "The isomer shift is against a source in Pt, from the density at the nucleus by a straight line that is fitted to the measured shifts of 12 sites. It misses those by nearly a fifth of their range, so the shift isn't given as a value.", "The remaining notes are on the crystal's structure and ground state.", "The crystal's relaxation began in space group P2_1/m with 14 atoms in the primitive cell, and ended within 0.03 Å of the higher symmetry of space group Cmcm."]}, "run_times": {"this_property": ["r²SCAN single point with electric field gradients (14 atoms, 576 k-points): 28 s on 16 vCPUs (Intel Xeon).", "r²SCAN single point with electric field gradients on a coarser k-mesh as a check (14 atoms, 270 k-points): 56 s on 4 vCPUs (Intel Xeon).", "r²SCAN single point (14 atoms, 300 k-points): 31 s on 16 vCPUs (Intel Xeon).", "Together these used 19 vCPU-minutes."]}}